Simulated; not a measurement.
{"formula": "Al2SbAs", "space_group": "P-4m2", "property": "a dopant's or impurity's charge states, levels and formation energy", "of": {"defect": "interstitial Cl"}, "series": ["Guests between the atoms in Al2SbAs (P-4m2)", "Cl between the atoms in different crystals"], "results": {"r²SCAN+rVV10": {"method": {"name": "r²SCAN+rVV10 supercell at one k-point, searched from several starting structures in PBEsol, corrected for its size, and set against HSE06's band edges, with the energies of the states that are stable or nearly so from a larger supercell of 96 atoms at four k-points", "program": "VASP 6.6.1 for the supercells and the alignment of the band edges, and our DFT code for the host's permittivities, gap in HSE06 and competing phases, with our own scripts for the search, the relaxations and the size correction", "known_error": "As it's run here, against 10 measured levels of interstitials (all in Si or Ge), this method was 0.08 eV off on average, or 7% of the gap (18% at worst), where guessing mid-gap is 27% off. Any that it didn't find in the gap (2) count as at its edge. That passed our mark. The tests of the method as it's run here weren't blind: the calculation, and our rules for which values count, were refined after results on those cases had been seen, though nothing was fitted to them. Formation energies were checked only for 8 interstitial 3d metals in Si, and were 0.43 eV (16%) from measured ones on average, and mostly too low.", "formation_energies": "They are VASP's, all lowered by 0.01 eV, which is our DFT code's difference from it on single points at a charge of −1, each with its own elements. That is because VASP's PAW files here are lighter."}, "values": {"host_band_gap_in_HSE06_eV": 1.33, "stable_charges": [1, -1], "transition_levels": [{"charges": "+1/-1", "above_valence_band_eV": 0.56, "below_conduction_band_eV": 0.77}], "formation_energy_with_fermi_level_at_valence_band_top_eV": {"+1": 2.3, "0": 3.16, "-1": 3.43}, "formation_energy_with_fermi_level_in_mid_gap_eV": 2.77, "growth_for_these_energies": {"favours_the_defect": "most", "chemical_potentials_from_elements_at_0_K_eV": {"Cl": -2.31}, "in_equilibrium_with": ["the phases into which the crystal would decompose, in its place", "elemental Sb", "solid AlSb from the Materials Project", "solid AlCl₃ from the Materials Project"]}, "capture_of_a_carrier": {"check_of_the_relaxation_energy": {"method": "r²SCAN+rVV10 in VASP, on its own structures, corrected for each cell's size", "in_the_first_supercell_at_one_k_point_eV": 1.46, "in_96_atoms_with_four_k_points_eV": 1.28, "note": "If the defect's level is nearly degenerate, those four can hide a real Jahn–Teller distortion, and that cell's value may itself be too low."}, "charge_before": 0, "captures": "electron", "zero_phonon_line_eV": 1.06, "relaxation_energy_eV": 1.46, "mean_phonon_energy_meV": null, "huang_rhys_factor": null, "classical_barrier_to_nonradiative_capture_eV": null, "emission_peak_if_radiative_eV": null, "emission_width_at_300_K_eV": null}}, "bader_charges": {"method": "Bader's partition of r²SCAN+rVV10's density in our DFT code, on VASP's structures and spins, in units of e. They are usually much smaller than formal charges.", "by_the_cell's_charge": {"+1": {"guest": -0.76, "nearest_neighbours": [{"element": "Al", "count": 1, "mean_charge": 2.03, "in_the_perfect_crystal": 1.98}, {"element": "As", "count": 1, "mean_charge": -1.07, "in_the_perfect_crystal": -2.06}]}, "−1": {"guest": -1.06, "nearest_neighbours": [{"element": "Al", "count": 4, "mean_charge": 2.01, "in_the_perfect_crystal": 1.99}]}}}, "second_code": {"method": "Our DFT code repeated the stable states in r²SCAN+rVV10 as single points on VASP's structures and spins, with its own PAW files and its own energies of the elements. It then searched each for a lower electronic state, with the spin free and the atoms held. The structures, the band edges, any change in a larger supercell and any hydrogen-like estimate are taken from the first calculation, so those aren't checked.", "levels_above_valence_band": {"(+1/−1)": {"VASP_eV": 0.56, "dft_eV": 0.58, "difference_as_percent_of_the_gap": 1.4}}, "formation_energy_from_the_elements_in_mid_gap": {"VASP_eV": 0.46, "dft_eV": 0.45, "difference_as_percent": -1.3}, "search_by_charge": {"+1": "It found no state more than 0.05 eV lower.", "−1": "It found no state more than 0.05 eV lower."}}}, "HSE06": {"method": {"name": "HSE06 supercell at one k-point, with the atoms relaxed from where r²SCAN+rVV10 left them after a search in PBEsol, and corrected for its size, with r²SCAN+rVV10's changes of energy in a larger supercell of 96 atoms at four k-points", "program": "Our DFT code, after the semilocal runs in VASP 6.6.1, with our own scripts for the search, the relaxations and the size correction", "known_error": "As it's run here, against 9 measured levels of interstitials (all in Si or Ge), this method was 0.13 eV off on average, or 12% of the gap (28% at worst), where guessing mid-gap is 26% off. Any that it didn't find in the gap (2) count as at its edge. That missed our pass mark, since it lacked over a fifth of the levels. It gave no value for 1 more. The tests of the method as it's run here weren't blind: the calculation, and our rules for which values count, were refined after results on those cases had been seen, though nothing was fitted to them."}, "values": {"host_band_gap_eV": 1.34, "stable_charges": [1, -1], "transition_levels": [{"charges": "+1/-1", "above_valence_band_eV": 0.54, "below_conduction_band_eV": 0.8}]}}, "DD-RSH-CAM": {"method": {"name": "DD-RSH-CAM supercell at one k-point, with the atoms relaxed from where r²SCAN+rVV10 left them after a search in PBEsol, and corrected for its size, with r²SCAN+rVV10's changes of energy in a larger supercell of 96 atoms at four k-points", "program": "Our DFT code, after the semilocal runs in VASP 6.6.1, with our own scripts for the search, the relaxations and the size correction", "known_error": "As it's run here, against 9 measured levels of interstitials (all in Si or Ge), this method was 0.23 eV off on average, or 20% of the gap (54% at worst), and mostly too high, where guessing mid-gap is 26% off. Any that it didn't find in the gap (2) count as at its edge. That missed our pass mark, since it lacked over a fifth of the levels. It gave no value for 1 more. The tests of the method as it's run here weren't blind: the calculation, and our rules for which values count, were refined after results on those cases had been seen, though nothing was fitted to them."}, "values": {"host_band_gap_eV": 1.42, "stable_charges": [1, -1], "transition_levels": [{"charges": "+1/-1", "above_valence_band_eV": 0.57, "below_conduction_band_eV": 0.85}]}}}, "agreement": "The functionals r²SCAN+rVV10, HSE06 and DD-RSH-CAM agree that this defect can turn positive (a donor level) or negative (an acceptor level), and that it is stable at a charge of +1 and −1. A level counts here however deep it is, and needn't dope the crystal. The one level that can be compared is (+1/−1): r²SCAN+rVV10, HSE06 and DD-RSH-CAM put it 42%, 40% and 40% of the way up their gaps, and differ by 2% of the gap. These results aren't independent: the hybrids start from r²SCAN+rVV10's structures and spins, or from each other's, and try no other charge, and r²SCAN+rVV10 takes HSE06's band edges.", "formation_energy_from_the_elements_in_mid_gap": {"about": "The guest comes from its element at 0 K, and any atom that it replaces returns to its own, so no compound limits their chemical potentials. The Fermi level is in the middle of HSE06's gap, and each method has its own lowest charge there. The elements have r²SCAN's structures and magnetic orders in each method, but for weak moments and moves worth under 0.05 eV, and any change that r²SCAN found in a larger supercell is added in each. Unless it's noted otherwise, the r²SCAN and rev-vdW-DF2 values are VASP's, shifted by our DFT code's difference from it on single points in r²SCAN. The HSE06 value comes from the same code and supercells as its levels, with no dispersion forces. The rev-vdW-DF2 value comes from single points in VASP on r²SCAN's structures and spins, at each charge within 0.5 eV of the lowest in r²SCAN. HSE06's and rev-vdW-DF2's formation energies haven't been checked against measurements.", "r²SCAN+rVV10": {"program": "VASP, shifted towards our DFT code", "charge": -1, "energy_eV": 0.45}, "HSE06": {"program": "our DFT code", "charge": -1, "energy_eV": 0.71, "by_charge_with_fermi_level_at_valence_band_top_eV": {"+1": 0.31, "−1": 1.39}}, "rev-vdW-DF2": {"program": "VASP, shifted towards our DFT code", "charge": -1, "energy_eV": 0.4}, "agreement": {"on_the_sign": "they agree", "spread_eV": 0.31, "spread_as_percent_of_the_mean_size": 60}}, "explaining_quantities": {"about": "These are for the first supercell, and the charges that came out stable, except those whose energy is only an estimate. Each functional relaxes from the last one's structure, and stops once it's predicted to gain under 8 meV more (16 in r²SCAN, after its first step), so distances may be a few hundredths of an Å off its own minimum, or still the last one's. One k-point can split bonds that should be equal, by as much as 6% for a soft centre in a narrow gap, and so a splitting of that size doesn't show a real distortion. A guest's move off its site may be false too. Orbitals are Kohn–Sham ones at the supercell's one k-point, which misses the band edges, and count from that functional's own valence-band top with no correction for the cell's charge, so they aren't transition levels. The nearest atoms needn't all be bonded.", "host_band_edges_on_r²SCAN+rVV10's_structure_with_the_mean_potentials_aligned": {"r²SCAN+rVV10": {"valence_band_top_eV": 0.0, "conduction_band_bottom_eV": 1.02}, "HSE06": {"valence_band_top_eV": -0.25, "conduction_band_bottom_eV": 1.08}}, "host_static_permittivity_in_r²SCAN_principal_values": [11.1, 11.1, 11.2], "r²SCAN+rVV10": {"moments_and_shares": "within VASP's atomic spheres", "by_charge": {"+1": {"nearest_atoms_Å": {"Al": [2.26, 2.94], "As": [2.37], "Sb": [3.08]}, "largest_move_of_a_host_atom_Å": 0.98, "the_cell's_moment_μB": 0, "highest_filled_orbital": {"eV": -0.34, "percent_on_the_guest": 1}, "lowest_empty_orbital": {"eV": 1.23, "percent_on_the_guest": 20}}, "-1": {"no_atom_moved_in_this_functional": true, "nearest_atoms_Å": {"Al": [2.44, 2.44, 2.45, 2.47]}, "largest_move_of_a_host_atom_Å": 0.17, "the_cell's_moment_μB": 0, "highest_filled_orbital": {"eV": -0.21, "percent_on_the_guest": 3}, "lowest_empty_orbital": {"eV": 1.57, "percent_on_the_guest": 1}}}}, "HSE06": {"moments_and_shares": "Hirshfeld's and Voronoi's, in our DFT code", "by_charge": {"+1": {"nearest_atoms_Å": {"Al": [2.26, 2.95], "As": [2.34], "Sb": [3.09]}, "largest_move_of_a_host_atom_Å": 0.97, "the_cell's_moment_μB": 0, "highest_filled_orbital": {"eV": -0.38, "percent_on_the_guest": 1}, "lowest_empty_orbital": {"eV": 1.68, "percent_on_the_guest": 10}}, "-1": {"nearest_atoms_Å": {"Al": [2.44, 2.44, 2.45, 2.47]}, "largest_move_of_a_host_atom_Å": 0.17, "the_cell's_moment_μB": 0, "highest_filled_orbital": {"eV": -0.24, "percent_on_the_guest": 2}, "lowest_empty_orbital": {"eV": 1.92, "percent_on_the_guest": 1}}}}, "DD-RSH-CAM": {"moments_and_shares": "Hirshfeld's and Voronoi's, in our DFT code", "by_charge": {"+1": {"nearest_atoms_Å": {"Al": [2.25, 2.95], "As": [2.34], "Sb": [3.08]}, "largest_move_of_a_host_atom_Å": 0.97, "the_cell's_moment_μB": 0, "highest_filled_orbital": {"eV": -0.38, "percent_on_the_guest": 1}, "lowest_empty_orbital": {"eV": 1.77, "percent_on_the_guest": 9}}, "-1": {"nearest_atoms_Å": {"Al": [2.44, 2.44, 2.45, 2.46]}, "largest_move_of_a_host_atom_Å": 0.17, "the_cell's_moment_μB": 0, "highest_filled_orbital": {"eV": -0.25, "percent_on_the_guest": 2}, "lowest_empty_orbital": {"eV": 1.98, "percent_on_the_guest": 1}}}}}, "structure": {"host": {"relaxed_in": "r²SCAN+rVV10", "relaxed_by": "our DFT code", "cell": {"a": 4.179, "c": 5.918}, "sites": [["Al", "2g", 0, 0.5, 0.2691], ["Sb", "1a", 0, 0, 0], ["As", "1c", 0.5, 0.5, 0.5]], "starting_structure": "an ordered model of a disordered alloy, made by putting other elements into a structure from the Materials Project or the Crystallography Open Database and relaxing it with the learned potential PET-OMat"}, "defect_in_r²SCAN+rVV10": {"supercell_vectors_Å": [[-4.179, -8.358, -5.918], [4.179, -8.358, 5.918], [-8.358, 4.179, 5.918]], "the_16_nearest_atoms_from_the_guest_by_charge_Å": {"+1": [["Al", 0.77, -1.94, 0.85], ["As", 1.03, 1.49, -1.53], ["Al", -1.32, 0.95, -2.45], ["Sb", -1.39, -1.53, 2.28], ["Al", 0.9, 3.11, 0.38], ["As", -3.3, 0.77, -0.92], ["Al", -3.3, -1.34, 0.45], ["Sb", -1.17, 2.8, 2.01], ["As", 0.83, -3.51, -0.98], ["Sb", 2.96, -1.28, 2.06], ["Al", -1.2, 0.72, 3.64], ["Al", 3.21, 0.74, -2.35], ["Sb", -1.28, -1.27, -3.81], ["Al", -1.28, -3.39, -2.29], ["Al", -3.3, 2.83, 0.47], ["Sb", 2.93, 2.88, 2.03]], "-1": [["Al", 0.0, -2.03, -1.36], ["Al", 2.03, 0.02, 1.37], ["Al", -2.05, -0.01, 1.35], ["Al", -0.01, 2.06, -1.36], ["As", 2.17, -2.15, 0.01], ["As", 2.14, 2.2, 0.01], ["As", -2.17, -2.18, -0.02], ["As", -2.19, 2.17, 0.0], ["Sb", -0.02, 0.02, -3.12], ["Sb", -0.02, 0.02, 3.13], ["Al", 4.17, 2.13, -1.35], ["Al", -2.12, -4.19, 1.37], ["Al", 2.11, -4.2, 1.36], ["Al", 4.21, -2.11, -1.36], ["Al", -2.15, 4.19, 1.39], ["Al", -4.22, -2.13, -1.38]]}}}, "notes": {"on all the methods": ["Charges from +1 to −1 were calculated, in a supercell of 48 atoms whose images lie 11.1 Å apart. There, at one mean-value k-point, away from Γ, VASP relaxed 99 defect structures with PBEsol, and then, with r²SCAN+rVV10, the best at each charge that the defect held. A relaxation stops, often at its first step in the second functional, once it is predicted to gain under 4 meV more in the first or 8 meV in the second (16 after its first step), and that gain is counted. One that runs out of steps may have up to 50 meV left. The size correction (after Kumagai and Oba) uses a static permittivity of 11.1 to 11.2 by axis. Of the structures in PBEsol, 72 began from random places, at charges of +1, 0 and −1, and two of these came to no usable end. An earlier best structure at each such charge was also relaxed further in PBEsol, towards a tolerance of 0.2 meV. Where PBEsol left other forms near the best there, the lowest few were relaxed in r²SCAN+rVV10 too. Last, one in PBEsol began from the best structure of a nearby charge. That stage, with its finds carried to nearby charges, lowered the first supercell's own state by 0.13 eV at +1 and 0.06 eV at 0. Since the first supercell's size can decide between close structures, three more of them, at a charge of +1, were relaxed in r²SCAN+rVV10 in a larger one too. So was one that came of relaxing a winner's structure at a nearby charge in the first supercell, at a charge of 0. For the charge +1 such a structure lies 0.14 eV (10% of HSE06's gap) below the earlier choice there, and 0.13 eV above it in the first supercell. It takes that one's place in both cells. For the charge 0 such a structure lies 0.13 eV (10% of HSE06's gap) below the earlier choice there, and 0.06 eV above it in the first supercell. It began from a structure that had won at +1, and takes the earlier one's place in both cells. A structure that was replaced didn't go on to the hybrids, in which it could be the lower.", "Only its likeliest places and some random ones were calculated, so a lower one may have been missed.", "A guest that takes a host atom's site, and leaves that atom between the others, can count as this defect too, but the search often misses such forms. The values aren't compared with those of the two as separate defects, which may cost less.", "Only the nearest neighbours are listed, so longer bonds may be left out.", "Every value leaves out spin–orbit coupling, which in r²SCAN+rVV10 narrows the host's gap by 0.17 eV (17%).", "The host was relaxed with its symmetry kept. On a coarser k-mesh that both codes took, VASP's gap with the supercell's PAW files differs from our DFT code's in HSE06 by +0.025 eV (+1.9%), and in DD-RSH-CAM by +0.101 eV (+7.2%). The conduction-band bottom is set by our DFT code's gap, so depths below it from VASP's cells would change by as much against VASP's own.", "DD-RSH-CAM's share of exact exchange comes from the electronic permittivity in r²SCAN, and wasn't made self-consistent. Fitted to the screening in the random-phase approximation on r²SCAN's bands, its inverse range is 1.17 Å⁻¹.", "The search can still miss a lower structure. In 91 settled defects of a random sample, twelve further random starting structures at each charge that they held lowered the least energy at some Fermi level by over 0.1 eV in 11, in r²SCAN's first supercell. The median of those falls was 0.4 eV (17% of the gap), and the largest 1.9 eV. Counting unstable charges too, 27 of 424 states fell by over 0.1 eV. This record's search had one more round than was tested there, and how often that still misses a structure wasn't measured.", "At a charge of +1 and 0, the search's last stage replaced its earlier state, for a gain of under 0.5 eV. That earlier state could still be the lower in a larger supercell or a hybrid.", "To scale any error here, 0.1 eV is 7.5% of this crystal's gap in HSE06. The tests and other runs of ours that the methods' notes cite mostly used earlier builds of the programs."], "on r²SCAN+rVV10": ["Aligned by the mean electrostatic potential, HSE06's valence-band top lies 0.25 eV below r²SCAN+rVV10's, and its conduction-band bottom 0.06 eV above r²SCAN+rVV10's, whose gap is 1.02 eV with the supercell's settings. Unless it is said below, a deep level stays put while those edges move, so its depth changes by that edge's shift.", "With r²SCAN+rVV10, VASP also relaxed the states that are stable or nearly so in a larger supercell, of 96 atoms whose images lie 14.5 Å apart, and corrected them likewise. That changed their energies by −0.04 eV at +1, −0.11 eV at 0 and −0.02 eV at −1. In that cell they and the perfect crystal were last relaxed with four k-points in place of one, which by itself changed their energies by up to 0.03 eV. The results include those changes, while the structures and the relaxation that follows a capture are the first cell's. Any other charge takes the change of the nearest one that was repeated, or of that one's earlier structure where the larger cell chose another. Counting from the valence-band top, and with the structures that the larger cell chose, the first cell alone gave (+1/−1) at 0.55 eV.", "The level (+1/−1) takes more than one electron at once (negative U), and there the charge 0 lies 0.29 eV higher.", "At a charge of −1, it has 4 Al at 2.45 Å. At a charge of +1, it has 1 Al at 2.26 Å and 1 As at 2.37 Å, and one As atom has moved 1.0 Å away from it.", "These energies put the crystal 37 meV per atom above its competing phases of other formulas, so it is taken as level with them, which narrows the chemical potentials' range or fixes them. From its element at 0 K, whatever else that would form, it costs 2.31 eV less.", "At a charge of 0 the defect can capture an electron from the conduction-band bottom, which frees 1.06 eV. The atoms then rearrange, by 17.5 amu^½ Å in mass-weighted distance, and give 1.46 eV to phonons, which is more than that, so it gives off no light. Of that relaxation, 0.02 eV is the correction for the cell's size, mostly for the ions' polarisation beyond it. The motion and its forces are only those within the cell. An atom moves by 1.5 Å or more, even to the nearest copy of the final structure. Any error in HSE06's gap passes into these energies. So this capture's relaxation probably includes a step from one well to another, which one pair of parabolas doesn't describe, and no phonon energy, Huang–Rhys factor, barrier or width is given. This capture is at the level (0/−1), 0.27 eV above the valence-band top and 1.06 eV below the conduction-band bottom. That isn't among the levels above, since the state at a charge of 0 misses being stable by 0.29 eV where it comes nearest. In that state, with one unpaired electron and 56% of the atoms' spin on one As, it has 1 Al at 2.19 Å, and one As atom has moved 1.3 Å away from it. With the atoms held, the captured electron's level lies near its band as the supercell's own run has that, which needn't be at the edge from which these energies count. So it may be mixed with that band's states, which would weaken the forces, and the phonons' energy, the Huang–Rhys factor and any emission's width aren't settled. In our tests of an earlier version of this method in GaN, emission peaks were 0.15 to 0.9 eV too low, or 4 to 26% of its gap.", "Cl₂ is taken as no richer than at 1000 K and 1 bar, and all else is at 0 K.", "The chemical potentials rest on energies at 0 K in r²SCAN+rVV10, by our DFT code, of the elements, the host and any competing phases, each relaxed within its symmetry and searched for lower magnetic states in small cells. Those phases were picked from lists of known and predicted crystals by earlier calculations and learned potentials' estimates, so one may have been missed. Unmeasured cells that seem to be only the host with a little of the guest weren't counted."], "on HSE06": ["Our DFT code then relaxed the perfect cell and three of the defect's structures in HSE06, on the same lattice but without dispersion forces. The perfect cell's atoms moved by up to 0.01 Å, which gained 0.01 eV, and the defect's structures were given the same moves beforehand. The valence-band top and the gap of 1.34 eV are HSE06's by our DFT code for the crystal's own cell, whose atoms were relaxed likewise, but on a k-mesh and with its symmetry kept. That widened the gap by 0.01 eV.", "At each structure's end our DFT code searched for a lower electronic state, with the net spin free. The atoms were held in that search, so it can miss a state that is lower only once they have moved. For the states that count it found none more than 0.03 eV lower.", "With r²SCAN+rVV10, VASP also relaxed the states that are stable or nearly so in a larger supercell, of 96 atoms whose images lie 14.5 Å apart, and corrected them likewise. That changed their energies by −0.04 eV at +1, −0.11 eV at 0 and −0.02 eV at −1. In that cell they and the perfect crystal were last relaxed with four k-points in place of one, which by itself changed their energies by up to 0.03 eV. HSE06 wasn't run in that cell, and its energies at those charges are given the same changes. Any other charge takes the change of the nearest one that was repeated, or of that one's earlier structure where the larger cell chose another.", "As the Fermi level rises through the gap, the defect's charge goes from +1 to −1. (+1/−1) lies 0.54 eV above the valence-band top and 0.80 eV below the conduction-band bottom. It takes more than one electron at once (negative U), and there the charge 0 lies 0.32 eV higher.", "Counting from the valence-band top, the study from r²SCAN+rVV10's energies, in HSE06's gap of 1.33 eV on r²SCAN's structure, has (+1/−1) at 0.57 eV.", "At a charge of −1, it has 4 Al at 2.45 Å. At a charge of +1, it has 1 Al at 2.26 Å and 1 As at 2.34 Å, and one As atom has moved 1.0 Å away from it.", "The defect's own relaxation in HSE06 gained 0.02 eV at +1, 0.01 eV at 0 and 0.00 eV at −1.", "The following capture's numbers are only for information, and aren't settled, since one of its two states isn't counted as stable. At a charge of 0 the defect can capture an electron from the conduction-band bottom, which frees 1.12 eV. The atoms then rearrange, by 17.3 amu^½ Å in mass-weighted distance, and give 1.47 eV to phonons, which is more than that, so it gives off no light. Of that relaxation, 0.02 eV is the correction for the cell's size, mostly for the ions' polarisation beyond it. The motion and its forces are only those within the cell. An atom moves by 1.5 Å or more, even to the nearest copy of the final structure. Any error in HSE06's gap passes into these energies. So this capture's relaxation probably includes a step from one well to another, which one pair of parabolas doesn't describe, and no phonon energy, Huang–Rhys factor, barrier or width is given. This capture is at the level (0/−1), 0.22 eV above the valence-band top and 1.12 eV below the conduction-band bottom. That isn't among the levels above, since the state at a charge of 0 misses being stable by 0.32 eV where it comes nearest. In that state, with one unpaired electron and 47% of the atoms' spin on one As, it has 1 Al at 2.18 Å, and one As atom has moved 1.3 Å away from it."], "on DD-RSH-CAM": ["Our DFT code then relaxed the perfect cell and three of the defect's structures in DD-RSH-CAM, on the same lattice but without dispersion forces. The perfect cell's atoms moved by up to 0.01 Å, which gained 0.00 eV, and the defect's structures were given the same moves beforehand. The valence-band top and the gap of 1.42 eV are DD-RSH-CAM's by our DFT code for the crystal's own cell, whose atoms were relaxed likewise, but on a k-mesh and with its symmetry kept. That widened the gap by 0.01 eV. DD-RSH-CAM's share of exact exchange falls from 100% at short range to 11% at long range, which is the inverse of the crystal's electronic permittivity, and is half way between at 0.4 Å.", "At each structure's end our DFT code searched for a lower electronic state, with the net spin free. The atoms were held in that search, so it can miss a state that is lower only once they have moved. For the states that count it found none more than 0.03 eV lower.", "With r²SCAN+rVV10, VASP also relaxed the states that are stable or nearly so in a larger supercell, of 96 atoms whose images lie 14.5 Å apart, and corrected them likewise. That changed their energies by −0.04 eV at +1, −0.11 eV at 0 and −0.02 eV at −1. In that cell they and the perfect crystal were last relaxed with four k-points in place of one, which by itself changed their energies by up to 0.03 eV. DD-RSH-CAM wasn't run in that cell, and its energies at those charges are given the same changes. Any other charge takes the change of the nearest one that was repeated, or of that one's earlier structure where the larger cell chose another.", "As the Fermi level rises through the gap, the defect's charge goes from +1 to −1. (+1/−1) lies 0.57 eV above the valence-band top and 0.85 eV below the conduction-band bottom. It takes more than one electron at once (negative U), and there the charge 0 lies 0.32 eV higher.", "Counting from the valence-band top, the study from r²SCAN+rVV10's energies, in HSE06's gap of 1.3 eV, has (+1/−1) at 0.57 eV. That puts (+1/−1) 0.77 eV below HSE06's conduction-band bottom.", "At a charge of −1, it has 4 Al at 2.45 Å. At a charge of +1, it has 1 Al at 2.25 Å and 1 As at 2.34 Å, and one As atom has moved 1.0 Å away from it.", "The defect's own relaxation in DD-RSH-CAM gained 0.02 eV at +1, 0.01 eV at 0 and 0.00 eV at −1.", "The following capture's numbers are only for information, and aren't settled, since one of its two states isn't counted as stable. At a charge of 0 the defect can capture an electron from the conduction-band bottom, which frees 1.18 eV. The atoms then rearrange, by 17.3 amu^½ Å in mass-weighted distance, and give 1.46 eV to phonons, which is more than that, so it gives off no light. Of that relaxation, 0.02 eV is the correction for the cell's size, mostly for the ions' polarisation beyond it. The motion and its forces are only those within the cell. An atom moves by 1.5 Å or more, even to the nearest copy of the final structure. Any error in DD-RSH-CAM's gap passes into these energies. So this capture's relaxation probably includes a step from one well to another, which one pair of parabolas doesn't describe, and no phonon energy, Huang–Rhys factor, barrier or width is given. This capture is at the level (0/−1), 0.25 eV above the valence-band top and 1.18 eV below the conduction-band bottom. That isn't among the levels above, since the state at a charge of 0 misses being stable by 0.32 eV where it comes nearest. In that state, with one unpaired electron and 46% of the atoms' spin on one As, it has 1 Al at 2.18 Å, and one As atom has moved 1.3 Å away from it."]}, "run_times": ["HSE06 single point, with a search for lower states, in our DFT code, 2 runs (48 to 49 atoms): 98 to 538 s each on 8 vCPUs (AMD EPYC, Intel Xeon).", "HSE06 relaxation, with a search for lower states, in our DFT code, 5 runs (48 to 49 atoms): 164 to 490 s each on 8 vCPUs (AMD EPYC, Intel Xeon).", "HSE06 band edges of the host in our DFT code, 2 runs (4 atoms): 13 s each on 16 vCPUs (Intel Xeon).", "HSE06 relaxation of the host's own cell in our DFT code (4 atoms): 9 s on 8 vCPUs (AMD EPYC).", "DD-RSH-CAM single point, with a search for lower states, in our DFT code, 2 runs (48 to 49 atoms): 257 to 689 s each on 8 vCPUs (Intel Xeon).", "DD-RSH-CAM relaxation, with a search for lower states, in our DFT code, 5 runs (48 to 49 atoms): 253 to 808 s each on 8 vCPUs (AMD EPYC, Intel Xeon).", "DD-RSH-CAM band edges of the host in our DFT code, 2 runs (4 atoms): 14 to 16 s each on 16 vCPUs (Intel Xeon).", "DD-RSH-CAM relaxation of the host's own cell in our DFT code (4 atoms): 16 s on 8 vCPUs (Intel Xeon).", "HSE06 single point of a reference in our DFT code (2 atoms): 5 s on 8 vCPUs (AMD EPYC).", "r²SCAN+rVV10 single point, with a search for lower states, in our DFT code, 3 runs (48 to 49 atoms): 30 to 46 s each on 8 vCPUs (AMD EPYC).", "r²SCAN+rVV10 single point of a reference in our DFT code (2 atoms): 3 s on 8 vCPUs (AMD EPYC)."]}